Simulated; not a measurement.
{"formula": "SrMg2In4", "space_group": "I4/mmm", "property": "electric field gradients and quadrupole couplings", "method": {"name": "r²SCAN", "program": "dft", "known_error": "In our tests on 74 crystals, 83 quadrupole couplings of various elements lay typically 10% from the measured ones, and within 25% four times in five, though small ones can be far off."}, "notes": ["The gradients are for atoms at rest. Vzz is the tensor's principal value of largest size. A coupling is the size of eQVzz/h, for the isotope's tabulated quadrupole moment Q (Stone, IAEA, INDC(NDS)-0833, 2021).", "Spin–orbit coupling is left out, which can move the gradients at and beside In. In our tests it moved some heavy elements' by next to nothing, and Bi's in Bi₂Se₃ by over half."], "caution": "Some of these results are doubtful; see the notes after them.", "structure": {"cell": {"a": 7.902, "c": 5.819}, "sites": [["Sr", "2a", 0, 0, 0], ["Mg", "4d", 0, 0.5, 0.25], ["In", "8h", 0.3047, 0.3047, 0]], "relaxed_in": "r²SCAN", "starting_structure": "a calculated one from the Alexandria database"}, "values": {"sites": {"Sr": {"Vzz_1e21_V_per_m2": 1.95, "asymmetry": 0.0, "isotope": "87Sr", "quadrupole_coupling_size_MHz": 14.4, "highest_NQR_line_MHz": 2.39}, "Mg": {"Vzz_1e21_V_per_m2": -1.02, "asymmetry": 0.0, "isotope": "25Mg", "quadrupole_coupling_size_MHz": 4.9, "highest_NQR_line_MHz": 1.47}, "In": {"Vzz_1e21_V_per_m2": 2.38, "asymmetry": 0.26, "Vzz_axis": "along c", "isotope": "115In", "quadrupole_coupling_size_MHz": 44.4, "highest_NQR_line_MHz": 7.36}}}, "ground_state": {"method": "r²SCAN", "program": "dft", "energy_above_hull_meV_per_atom": 62, "magnetic_order": "none"}, "notes_on_the_results": {"notes": ["By Löwdin's projections, In's p orbital along the axis of Vzz holds 0.75 electrons, and the two across it 0.83 each on average. These counts move charge from anions to cations, so they compare only between sites with like neighbours, and to about 0.03 electron. In our tests an imbalance of under 0.2 electron followed the gradient poorly.", "At Sr and Mg, a coarser mesh of k-points may change the gradient by up to a quarter, or by 0.04 × 10²¹ V/m² where it is small."]}, "run_times": {"this_property": ["r²SCAN single point with electric field gradients (7 atoms, 14×14×14 k-mesh): 14 s on 16 vCPUs (AMD EPYC).", "r²SCAN single point with electric field gradients (7 atoms, 11×11×11 k-mesh): 25 s on 4 vCPUs (AMD EPYC).", "r²SCAN single point (7 atoms, 500 k-points): 17 s on 4 vCPUs (AMD EPYC).", "Together these used 6.5 vCPU-minutes."]}}